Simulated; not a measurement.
{"formula": "BaGaUO5", "space_group": "C2/c", "property": "orbital make-up of the electronic states", "method": {"name": "r²SCAN+U (U = 1 eV on uranium), with Löwdin's projections of the states", "program": "dft", "known_error": "We haven't tested it with a U on an f shell, and without a U another choice of orbitals often changes a share by 10 to 60% of itself, and typically moves a centre by 0.1 eV, or by 0.3 for an early metal's d and 0.7 for a metal's p."}, "notes": ["The DFT code projects the states on free atoms' orbitals, made orthogonal by Löwdin's method, and our own script averages over energy, so counts and shares are approximate.", "A shell's centre is the mean energy of the middle 80% of its filled states, over all its element's atoms, and its marks are the means around their 10% and 90% points. Its count includes its share of the bonds, so a formally empty shell has one too.", "What a shell has below the lowest energy that is counted, as in the 2s bands of N, O and F, is left out, so its count can be short.", "Energies are from the valence-band top, and states are counted down to −12 eV, or −17 for Ba 5p and Ga 4s. A shell may have gaps between its marks, so its centre is a mean and needn't be a level. Weight in a distant band can pull a mark far out, and the centre too.", "The U lowers the filled states of the shell that it acts on and raises the empty ones, so these figures depend on its size.", "In reality the 5f states of U are much changed by spin–orbit coupling and by correlation, which are left out, so their figures are only a rough guide.", "The shares of the highest filled and the lowest empty state are means over any states that are degenerate with them. Those within 0.3 eV can differ, since a flatter band nearby can outweigh that state.", "The rest of the states lies in shells that aren't named, such as most elements' outer s, or in no orbital, as between the atoms. Most metals' empty p shells aren't projected on, so their neighbours' counts and shares take in part of that weight.", "The empty d shell of Ba is projected on for the shares, and not for the counts.", "The d shells of Ba and U are wide enough to take in part of the neighbours' states, so their weight in the filled states can be too high.", "These states are calculated without spin–orbit coupling, which would split Ba 5p.", "The remaining notes are on the crystal's structure and ground state.", "The ground state's moments on uranium are the spins alone, without the orbital moments that spin–orbit coupling brings. The real moments on uranium, and their order, may be quite different, or they may vanish.", "In our tests on UO₂, CeO₂ and CeF₃, the gap in r²SCAN+U was about 1 to 3 eV too narrow (against the measured gaps in Chen and Kaltsoyannis, J. Phys. Chem. C 126, 11426, 2022; Lukens et al., Chemical Science, 2023; and Itoh et al., Journal of Luminescence, 2009).", "With spin–orbit coupling a gap in r²SCAN+U is usually too narrow, so it needn't be nearer the real one than the gap without.", "r²SCAN+U can choose the wrong magnetic order, or give one to a crystal that really has none."], "caution": "The crystal's structure or ground state is in some doubt; see the notes after the results.", "values": {"filled_shells": {"Ba 5p": {"electrons_per_atom": 5.9, "centre_eV": -11.25, "lower_mark_eV": -11.4, "upper_mark_eV": -10.1}, "Ga 4s": {"electrons_per_atom": 0.6, "centre_eV": -6.49, "lower_mark_eV": -13.5, "upper_mark_eV": -5.1}, "Ga 4p": {"electrons_per_atom": 0.8, "centre_eV": -3.87, "lower_mark_eV": -4.7, "upper_mark_eV": -2.6}, "U 6d": {"electrons_per_atom": 1.6, "centre_eV": -3.83, "lower_mark_eV": -5.7, "upper_mark_eV": -2.5}, "U 5f": {"electrons_per_atom": 2.5, "centre_eV": -1.53, "lower_mark_eV": -3.6, "upper_mark_eV": 0.0}, "O 2p": {"electrons_per_atom": 4.8, "centre_eV": -2.78, "lower_mark_eV": -4.8, "upper_mark_eV": -1.6}}, "shares_within_0.3_eV_of_the_valence_band_top_percent": {"U 5f": 99, "O 2p": 1}, "shares_within_0.3_eV_of_the_conduction_band_bottom_percent": {"U 5f": 88, "O 2p": 5, "Ga 4s": 1, "Ba 5d": 1, "U 6d": 1, "the rest": 3}, "shares_of_the_highest_filled_state_percent": {"U 5f": 99, "O 2p": 1}, "shares_of_the_lowest_empty_state_percent": {"U 5f": 92, "O 2p": 3, "Ga 4s": 2, "Ba 5d": 1, "the rest": 3}}, "structure": {"cell": {"a": 7.282, "b": 9.84, "c": 7.938, "beta": 113.13}, "sites": [["Ba", "4e", 0, 0.3363, 0.25], ["Ga", "4e", 0, 0.6869, 0.25], ["U", "4a", 0, 0, 0], ["O", "4e", 0, 0.0719, 0.25], ["O", "8f", 0.0943, 0.204, 0.6098], ["O", "8f", 0.193, 0.4319, 0.9041]], "relaxed_in": "r²SCAN+U (U = 1 eV on uranium)", "starting_structure": "a calculated one from the Alexandria database"}, "ground_state": {"method": "r²SCAN+U", "program": "dft", "energy_above_hull_meV_per_atom": 24, "magnetic_order": "antiferromagnetic"}, "notes_on_the_results": {"notes": ["The highest energy at which Ba 5p holds most of the states is −11.03 eV, and the next band begins 4.50 eV above that.", "The remaining notes are on the crystal's structure and ground state.", "The electrons with a U may settle in several states, and this is the lowest that a search found in this cell."]}, "run_times": {"this_property": ["r²SCAN+U single point with density of states, 2 runs (16 atoms, 100 k-points, 800-point k-mesh for the density of states, spin-polarised): 78 s to 2.9 min each on 16 vCPUs.", "Of these, the runs added for the analysis of the shells (methods run: r²SCAN+U) used 21 vCPU-minutes.", "Of these, the runs added for the analysis of the band edges (methods run: r²SCAN+U) used 46 vCPU-minutes.", "A calculation may also rest on runs that weren't added for it."]}}